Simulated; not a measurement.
{"material": "amorphous Ge₀.₆Mg₀.₄O₁.₃₇N₀.₁₅ on SiGe₃", "family": "amorphous insulators on silicon, germanium and other cubic channels", "design": {"channel": "SiGe3", "host": "Ge", "guest": "Mg", "share": 0.4, "nitrogen": 0.1}, "what": "band alignment of amorphous Ge₀.₆Mg₀.₄O₁.₃₇N₀.₁₅ and SiGe₃(001), as the mean of 10 stacks", "method": "A stack is periodic, with two abrupt interfaces on SiGe₃(001), and has no native oxide, interlayer, hydrogen or fixed charge. The insulator has just enough extra anions to take the electrons of the faces' cut bonds. The channel is an unstrained, ordered cell of eight atoms, and not a random alloy. The insulator was melted and quenched between the faces by the learned potential PET-MAD, with every mass set to 25 u, under restraints that keep the channel whole, its back bonds free of anions, the anions apart and the film unpolarised. Then r²SCAN relaxed it for up to about eight steps at one k-point, with the channel's inner planes held, and lined up the two sides by the potentials at their atoms. The insulator's edges are medians over 6 cells of the glass alone, which PET-MAD quenched and r²SCAN relaxed. They are from PBE0 with 1/ε∞ of exact exchange, in one snapshot of PET-MAD's zero-point and 300 K vibrations. The channel's edges are HSE06's at r²SCAN's lattice, with the valence edge raised as spin–orbit coupling raises r²SCAN's. The code is our DFT code, but for the channel's lattice and spin–orbit shift and the glass's ε∞, which are VASP's. The optical permittivity is from r²SCAN in VASP.", "check_against_measurements": {"summary": "This method failed its check, against internal photoemission from one group on 12 channels and photoemission from seven groups on silicon. Between channels, a change in the insulator's conduction edge over the channel's valence edge was 0.68 eV off (root mean square), where 0.5 was allowed and predicting no change gives 0.70. A change of insulator was 0.69 eV off for electrons, against 0.64, and 0.87 for holes, against 0.92. Without silica, both were about twice as far off as predicting no change. Against internal photoemission, the conduction edges of insulators other than silica lay 0.5 eV too low on silicon, on average, and 0.5 eV too high on germanium. Barriers for holes were 0.7 eV too high on average, and Al₂O₃'s and HfO₂'s on silicon 0.9 to 2.3 eV too high. Nine of the alloy channels weren't compared, SiGe among them. The channel's gap, which the barrier for electrons subtracts, is unchecked, as are the density, the permittivity and the bonds.", "properties": {}}, "caveats": ["The potential feels no long-range field, and it sets where the ions near the interface end up, and so the interface's dipole. Melting eight pairs again in r²SCAN moved their mean barriers by up to 0.7 eV, and the standard errors leave that out.", "A stack has a gap if r²SCAN gives it over 0.3 eV at its one k-point. The others are averaged in, and the mean is unsound if they are the majority.", "By our own rule, a cell is partly crystallised if its cations' strongest Bragg peak is over half a perfect crystal's. Glassy ones have 0.15 to 0.4 of it, and some lie between.", "The hybrid's gaps of these glasses can miss those of real films by about 2 eV either way. Silica's is 9.9 eV against a measured 8.9 (Afanas'ev and Stesmans, 2000)."], "percent_of_stacks_with_a_gap": 50.0, "channel_gap_ev": 0.817, "values": {"electron_barrier_ev": 1.176, "hole_barrier_ev": 3.507, "insulator_gap_ev": 5.5, "density_g_cm3": 3.839, "optical_permittivity": 2.988}, "standard_errors_of_sampling": {"electron_barrier_ev": 0.185, "hole_barrier_ev": 0.175, "insulator_gap_ev": 0.058, "density_g_cm3": 0.058, "optical_permittivity": 0.035}, "standard_deviation_between_stacks_ev": 0.536, "with_the_glass_edges_from": {"r2scan": {"electron_barrier_ev": 0.303, "hole_barrier_ev": 1.918}, "hse06": {"electron_barrier_ev": 0.631, "hole_barrier_ev": 2.65}, "dielectric_dependent_pbe0_at_rest": {"electron_barrier_ev": 1.235, "hole_barrier_ev": 3.601}}, "partly_crystallised_but_counted_with_the_rest": {"stacks": "0 of 10", "cells_of_the_glass": "0 of 6"}, "definitions": "The barrier for holes is the channel's valence edge less the insulator's, and that for electrons is the insulator's conduction edge less the channel's. By our own rule, the glass's valence edge passes over one filled level for every 20 anions, which in oxides usually puts it 0.2 to 0.7 eV under the highest, and with nitrogen can put it further. Its conduction edge passes over up to as many empty levels that are spread over fewer than ten atoms.", "run_times": ["r²SCAN and HSE06 on the channel's crystal in our DFT code (8 atoms): 227 s on 16 vCPUs (AMD EPYC).", "melt, quench and vibrations of the glass with PET-MAD, 6 runs (121 atoms): 3,193 to 3,471 s each on 4 vCPUs (AMD EPYC).", "r²SCAN relaxation of the glass in our DFT code, 6 runs (121 atoms): 292 to 993 s each on 16 vCPUs (AMD EPYC, Intel Xeon).", "levels of the glass in our DFT code, once with HSE06 and twice with dielectric-dependent PBE0, 6 runs (121 atoms): 410 to 2,894 s each on 16 vCPUs (AMD EPYC, Intel Xeon).", "melt and quench of the insulator on the channel with PET-MAD, 10 runs (247 atoms): 771 to 1,704 s each on 16 vCPUs (AMD EPYC, Intel Xeon).", "r²SCAN relaxation of the stack in our DFT code, 10 runs (247 atoms): 193 to 1,068 s each on 16 vCPUs (Intel Xeon)."]}